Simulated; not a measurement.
{"formula": "HfPd2Zn2", "space_group": "C2/c", "property": "electric field gradients and quadrupole couplings", "method": {"name": "r²SCAN", "program": "our DFT code", "known_error": "In our tests on 74 crystals, 83 quadrupole couplings of various elements lay typically 10% from the measured ones, and within 25% four times in five, though small ones can be far off."}, "notes": ["The gradients are for atoms at rest. Vzz is the tensor's principal value of largest size. A coupling is the size of eQVzz/h, for the isotope's tabulated quadrupole moment Q (Stone, IAEA, INDC(NDS)-0833, 2021).", "Spin–orbit coupling is left out, which can move the gradients at and beside Hf. In our tests it moved some heavy elements' by next to nothing, and Bi's in Bi₂Se₃ by over half.", "The gradient at Pd is what is left of large parts that cancel. In our repeats of gradients over 0.3 × 10²¹ V/m² that passed our other checks, our DFT code's and VASP's sizes differed by over a quarter at 3 of 36 sites of Pd and 12 of 55 of Pt."], "caution": "Some of these results are doubtful; see the notes after them.", "values": {"sites": {"Hf": {"Vzz_1e21_V_per_m2": 15.9, "asymmetry": 0.29, "isotope": "177Hf", "quadrupole_coupling_size_MHz": 1299, "highest_NQR_line_MHz": 276}, "Pd": {"Vzz_1e21_V_per_m2": -3.66, "asymmetry": 0.69, "isotope": "105Pd", "quadrupole_coupling_size_MHz": 58.5, "highest_NQR_line_MHz": 16.3}, "Zn": {"Vzz_1e21_V_per_m2": -1.05, "asymmetry": 0.63, "Vzz_axis": "at 79° to its shortest bond (to Pd)", "isotope": "67Zn", "quadrupole_coupling_size_MHz": 3.11, "highest_NQR_line_MHz": 0.874}}}, "structure": {"cell": {"a": 9.956, "b": 4.72, "c": 7.099, "beta": 111.49}, "sites": [["Hf", "4e", 0, 0.1667, 0.25], ["Pd", "8f", 0.1045, 0.3287, 0.9564], ["Zn", "8f", 0.2022, 0.1867, 0.6573]], "relaxed_in": "r²SCAN", "starting_structure": "a calculated one from the Alexandria database"}, "ground_state": {"method": "r²SCAN", "program": "our DFT code", "energy_above_hull_meV_per_atom": 63, "magnetic_order": "none"}, "notes_on_the_results": {"notes": ["At Hf and Pd, a coarser mesh of k-points may change the gradient by up to a quarter, or by 0.04 × 10²¹ V/m² where it is small."]}, "run_times": {"this_property": ["Our DFT code, r²SCAN single point with electric field gradients, 2 runs (10 atoms): 24 s (1,323 k-points) and 47 s (2,800 k-points) on 16 vCPUs (AMD EPYC)."]}}